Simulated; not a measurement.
{"formula": "LiGeCl3", "space_group": "R3m", "property": "refractive index and optical absorption", "method": {"name": "r²SCAN+rVV10 by independent particles, moved to HSE06's gap, without excitons, local fields, phonons or spin–orbit coupling", "program": "dft", "known_error": "In our tests on 54 crystals with direct gaps over 1.2 eV, it missed the refractive index measured below the gap by 3% on average, while Abbe numbers were about a quarter too high, and absorption near the edge was often only half the measured."}, "notes": ["The onsets rest on HSE06's gap, which is too narrow in such halides, and leave out excitons, which lower a real edge and so take back part of that error. In our tests on five, that gap lay from 1.5 eV under the measured edge of absorption to 0.3 above it.", "If this is a halide perovskite, its gap with the coupling is far too narrow: in our tests by 0.5 eV with germanium, and in static cubic cells by 1.1 to 2.1 with tin and 1.5 with lead.", "Coordinates of k are in the reciprocal axes of the conventional cell.", "The remaining notes are on the crystal's structure and ground state.", "The gap of a halide in r²SCAN+rVV10 is typically 25 to 35% too narrow, by our tests."], "values": {"refractive_index_at_long_wavelengths": 1.81, "electronic_permittivity": 3.28, "refractive_index_at_589_nm": 1.85, "refractive_index_at_589_nm_by_polarisation": {"across c": 1.86, "along c": 1.83}, "birefringence_at_long_wavelengths": 0.031, "birefringence_at_589_nm": 0.038, "abbe_number": 28, "onset_of_direct_absorption_at_1_per_μm_eV": 5.33, "onset_above_band_gap_eV": 0.07, "onset_of_direct_absorption_at_10_per_μm_eV": 5.37, "direct_absorption_at_589_nm_per_μm": 0, "efficiency_of_an_ideal_solar_cell_0.5_μm_thick_by_direct_absorption_percent": 0.0}, "structure": {"cell": {"a": 6.869, "c": 9.271}, "sites": [["Li", "3a", 0, 0, 0], ["Ge", "3a", 0, 0, 0.3427], ["Cl", "9b", 0.1736, 0.8264, 0.858]], "relaxed_in": "r²SCAN+rVV10", "starting_structure": "a calculated one from the Alexandria database"}, "ground_state": {"method": "r²SCAN+rVV10", "program": "dft", "energy_above_hull_meV_per_atom": 32, "magnetic_order": "none"}, "notes_on_the_results": {"notes": ["Every transition is moved up by 0.71 eV, which makes the least direct gap 5.33 eV, as in HSE06. The band gap in HSE06 is 5.26 eV, and without phonons nothing is absorbed between the two.", "The transition across r²SCAN+rVV10's least direct gap, at the zone-boundary point k = (0.5, 0, 0.5), is allowed: its Kane energy 2|p|²/m is 1.45 eV, as a mean over polarisations (1.8 across c and 0.75 along c).", "Up to 12 eV, the mean ε₂, smoothed by 0.1 eV, has peaks of 5.5 at 6.3 eV and 4.0 at 8.3 eV.", "The remaining notes are on the crystal's structure and ground state.", "Another structure of this formula, one built by analogy in space group R3c, lies 9 meV per atom below the crystal."]}, "run_times": {"this_property": ["HSE06 single point with band energies (5 atoms, 50 k-points, bands at 4 k-points): 13 s on 16 vCPUs (Intel Xeon).", "r²SCAN+rVV10 single point with independent-particle optics (5 atoms, 128 k-points, 43 bands, k·p interpolation between the k-points): 21 s on 4 vCPUs (Intel Xeon).", "r²SCAN+rVV10 single point with independent-particle optics (5 atoms, 128 k-points, 1 k-point for the optics, 14 empty bands): 16 s on 4 vCPUs (Intel Xeon).", "Together these used 5.9 vCPU-minutes."]}}